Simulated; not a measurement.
{"formula": "Sc2Al", "space_group": "P6_3/mmc", "property": "relaxed structure and ground state", "method": {"name": "SCAN", "program": "VASP 6.6.1", "in_general": "The crystal is relaxed with density functional theory in VASP, a plane-wave PAW code, using SCAN, a meta-GGA functional, with spin. DFT starts from a learned potential's guess (PET-MAD or PET-OMat) where that lies near the starting structure, and from the starting structure too where the guess goes far. A few collinear magnetic orders are tried wherever a moment survives, and the relaxation keeps the starting symmetry unless such an order lowers it. All this is at 0 K, for perfectly ordered crystals, without zero-point energy, spin–orbit coupling, a Hubbard U or long-range dispersion forces. VASP gives the energies, forces and stresses, and our own optimiser moves the atoms and the cell, with the stress corrected for the finite cutoff."}, "values": {"volume_Å3_per_atom": 21.2, "density_g_per_cm3": 3.05, "formation_energy_eV_per_atom": -0.366, "band_gap_eV": 0.0, "magnetic_order": "ferromagnetic", "net_spin_moment_μB_per_formula_unit": 0.83, "largest_atomic_spin_moment_μB": 0.33}, "structure": {"cell": {"a": 4.879, "c": 6.169}, "sites": [["Sc", "2a", 0, 0, 0], ["Sc", "2c", "1/3", "2/3", 0.25], ["Al", "2d", "1/3", "2/3", 0.75]], "relaxed_in": "SCAN", "starting_structure": "a calculated one from the Materials Project", "before_relaxation": {"space_group": "P6_3/mmc", "cell": {"a": 4.893, "c": 6.161}, "sites": [["Sc", "2a", 0, 0, 0], ["Sc", "2c", "1/3", "2/3", 0.25], ["Al", "2d", "1/3", "2/3", 0.75]]}}, "notes_on_the_results": {"notes": ["Relaxed Sc₂Al: space group P6_3/mmc, 6 atoms in the primitive cell, 21.20 Å³ per atom, 3.05 g/cm³", "Neighbours: Sc1 has 8 Sc (2 at 3.08 and 6 at 3.21 Å) and 6 Al at 3.21 Å. Sc2 has 5 Al (3 at 2.82 and 2 at 3.08 Å) and 6 Sc at 3.21 Å. Al has 11 Sc (3 at 2.82, 2 at 3.08 and 6 at 3.21 Å).", "Formation energy: −0.366 eV per atom, from hcp Sc (space group P6_3/mmc, ferromagnetic in SCAN, unlike the real metal) and fcc Al (space group Fm-3m).", "Magnetism: ferromagnetic, with a net moment of 0.83 μB per formula unit (μ₀M = 0.152 T). The moments within atomic spheres, whose radii are about 0.4 of each atom's shortest bond and so grow with it, are Sc1 0.33, Sc2 0.22, Al −0.06 μB. DFT often gives a metal weak moments that the real one lacks, so these may not be real.", "This is the lowest state found from nine collinear starts. On the structure relaxed from parallel spins, rougher runs with fewer k-points give the states these energies in meV per Sc, by the share of Sc1–Sc1 pairs that are opposed: parallel, 0; 2/3 at 4.88 Å (0.3 μB on only half of the Sc), +11.4; 2/3 at 4.88 Å (0.2 μB on only half of the Sc), +15.2; no moments, +15.8. With the full k-points, and relaxed only where that promised a gain, the best other state of short period lies 14.6 meV per Sc higher. An order that turns over less often, as with two layers up and two down, or unevenly, as with one spin in four, lies closer to parallel spins, at +12.0 meV per Sc with the full k-points, but isn't counted as the best other state.", "Band gap (SCAN): none, so it is a metal. The density of states at the Fermi level, averaged over about 0.1 eV, is 0.82 per eV per atom. Its spin polarisation is 63%, in favour of the majority spin."]}, "run_times": {"this_calculation": ["VASP, SCAN single point, 12 runs: from 72 s (6 atoms, 48 k-points, spin-polarised, light settings) to 76 min (12 atoms, 120 k-points, spin-polarised, light settings) on 4 vCPUs, summing to 2.9 h.", "VASP, SCAN single point, 3 runs (spin-polarised): from 26 min (24 atoms, 60 k-points, light settings) to 2.5 h (24 atoms, 112 k-points) on 16 vCPUs, summing to 3.6 h.", "The learned potential PET-OMat, finite-difference Hessian to precondition DFT's relaxation (6 atoms): 11 s on 4 vCPUs (AMD EPYC).", "VASP, SCAN relaxation (6 atoms, 180 k-points, spin-polarised, 3 steps): 8.3 min on 16 vCPUs (AMD EPYC).", "VASP, SCAN single point with band energies (6 atoms, 448 k-points, bands at 104 k-points, spin-polarised): 6.0 min on 16 vCPUs (Intel Xeon).", "Together these used 73 vCPU-hours."]}}